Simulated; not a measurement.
{"material": "amorphous Ga₁₅Sb₁₃Te₇₂", "nominal_atomic_percent": {"Ga": 15.0, "Sb": 13.0, "Te": 72.0}, "how_its_cells_were_made": "A learned potential (a NEP) cooled 6 melts of about 100 atoms (starting temperature 1200 K) at 0.7 K/ps, under 0.3 GPa, and another, PET-MAD, annealed them. VASP, in r²SCAN+rVV10 without spin, then relaxed each glass's atoms and volume at 0 K. The melts were cooled under a load, which was chosen to bring six trial glasses near their measured densities. So fast a quench leaves more disorder than a real glass has, and the composition may really crystallise or unmix.", "cell": "Number 6 of 6. One cell's values scatter about the glass's.", "atoms_in_the_cell": {"Ga": 15, "Sb": 13, "Te": 72}, "structure": {"method": "A learned potential's quench, last relaxed in r²SCAN+rVV10 by our DFT code.", "cubic_cell_side_angstrom": 15.142, "positions_angstrom": {"Ga": [[8.43, 11.78, 10.88], [6.39, 4.37, 7.99], [8.51, 12.82, 5.37], [2.07, 13.14, 3.53], [4.74, 11.79, 10.67], [6.12, 3.72, 12.77], [4.4, 2.03, 9.73], [3.82, 1.71, 0.33], [13.26, 5.61, 12.03], [11.82, 2.3, 11.21], [0.26, 8.08, 12.96], [1.87, 8.07, 7.36], [2.55, 0.34, 6.58], [9.19, 10.18, 14.44], [7.04, 6.87, 4.94]], "Sb": [[10.54, 9.31, 4.35], [6.81, 0.46, 2.71], [2.45, 4.29, 6.81], [0.27, 11.47, 15.03], [10.58, 13.65, 2.02], [12.73, 8.26, 0.52], [8.48, 6.33, 13.85], [11.18, 14.29, 8.84], [14.26, 9.93, 5.13], [12.91, 2.38, 0.01], [10.58, 5.56, 9.83], [4.74, 9.14, 14.14], [14.91, 2.3, 3.45]], "Te": [[10.18, 8.93, 12.33], [7.64, 9.42, 4.35], [13.92, 1.53, 12.62], [1.49, 6.73, 11.12], [13.81, 5.86, 5.4], [7.58, 3.78, 14.93], [8.69, 0.16, 6.22], [0.87, 13.53, 12.62], [13.35, 1.11, 6.34], [7.22, 11.04, 6.82], [10.86, 11.68, 9.87], [2.71, 12.89, 7.11], [1.97, 10.03, 13.27], [2.54, 7.14, 1.04], [2.51, 13.19, 10.23], [10.87, 8.74, 7.11], [14.34, 6.2, 14.44], [6.46, 6.12, 11.87], [1.73, 9.01, 4.96], [10.04, 0.39, 11.11], [3.99, 3.4, 2.35], [3.1, 0.95, 11.72], [0.9, 4.94, 4.02], [2.72, 12.75, 1.0], [9.46, 1.4, 1.91], [7.43, 6.78, 7.6], [10.99, 4.39, 12.65], [10.86, 10.75, 1.24], [5.53, 3.17, 5.82], [13.69, 12.45, 11.49], [6.7, 13.02, 9.35], [7.79, 9.25, 10.87], [3.55, 3.31, 13.32], [5.84, 0.11, 0.12], [2.23, 0.7, 3.92], [0.27, 4.19, 11.53], [9.99, 6.38, 2.14], [4.47, 6.59, 4.8], [5.2, 11.9, 13.31], [4.13, 4.62, 9.37], [8.17, 4.92, 3.64], [3.94, 9.39, 1.72], [13.21, 0.05, 1.65], [11.02, 11.96, 5.14], [4.54, 8.09, 7.29], [4.77, 5.48, 0.71], [12.78, 7.36, 10.16], [4.24, 12.57, 4.8], [1.6, 0.26, 0.38], [14.97, 9.28, 1.85], [0.36, 5.96, 7.88], [14.66, 12.6, 4.01], [13.31, 9.78, 13.22], [10.21, 6.08, 6.85], [12.19, 3.45, 8.88], [1.08, 2.03, 7.92], [14.14, 13.57, 6.89], [0.45, 3.05, 0.78], [9.56, 1.21, 14.28], [7.41, 8.52, 0.38], [1.41, 9.71, 9.35], [8.29, 3.02, 9.19], [8.16, 12.53, 13.54], [13.9, 14.6, 9.67], [12.58, 5.46, 2.57], [14.18, 10.54, 7.94], [5.1, 0.84, 7.37], [6.69, 1.76, 11.06], [7.6, 12.87, 2.8], [10.81, 13.78, 14.28], [4.41, 9.26, 10.21], [11.02, 0.72, 4.8]]}}, "density": {"method": "The volume that VASP's r²SCAN+rVV10 gave after the learned potential's quench.", "known_error": "It was about 4% under the measured density in 32 chalcogenide glasses and films.", "g_per_cm3": 5.65}, "thermal_conductivity": {"method": "Calculated by the harmonic theory of Allen and Feldman, in r²SCAN+rVV10 without spin, by our plane-wave PAW DFT code. That relaxed the cell's atoms again at its volume, to 0.003 eV/Å, and found its force constants by perturbation theory, at 420 eV and Γ. They were interpolated to 4×4×4 wavevectors. The long-ranged forces of the Born charges are left out in this cell, where the filled and empty levels at that k-point, which may be a defect's, lie within 0.5 eV, and the levels there are smeared by 0.05 eV. A mode's diffusivity sums its couplings to the others by the heat flux, and we gave that sum's delta function a Gaussian's standard deviation of 0.28 meV, which is four spacings of the lower half of the modes. The modes have Bose–Einstein statistics, and the structure is frozen at every temperature. Anharmonicity, the long free paths of sound waves, any electrons' heat and a film's interfaces are left out.", "known_error": "It usually reads low, and it failed its check on changes. For about 35 chalcogenide glasses and films at room temperature, it gave a median of about 0.75 of the measured value, and 0.6 to 1.15 for eight in ten. Most bulk selenides read about 0.7, as did Ge₂Sb₂Te₅, the best-measured film, while one laboratory's films and two Te-rich glasses mostly read high. It followed the changes among bulk Ge–Ga–Se glasses, but among like tellurides it did worse than assuming none. Other temperatures are unchecked, and many such glasses soften or crystallise below 600 K.", "cautions": ["Some of these results are doubtful; see the notes after them."], "at_300_k_w_per_m_k": 0.141, "along_x_y_and_z_at_300_k_w_per_m_k": [0.139, 0.138, 0.145], "by_temperature_w_per_m_k": {"100 K": 0.133, "150 K": 0.138, "200 K": 0.139, "250 K": 0.14, "300 K": 0.141, "400 K": 0.141, "500 K": 0.141, "600 K": 0.141}, "notes_on_the_results": {"cautions": ["In this cell, some interpolated modes away from Γ are imaginary, and are left out."]}}, "run_times": ["r²SCAN+rVV10 relaxation, perturbation theory and Allen–Feldman sums in our DFT code (100 atoms): 5,262 s on 16 vCPUs (AMD EPYC)."]}